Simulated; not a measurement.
{"formula": "C8H8N2", "space_group": "P2_12_12_1", "property": "Bader charges", "method": {"name": "r²SCAN+rVV10, with Bader's analysis of the density", "program": "our DFT code", "known_error": "In our tests on over 100 crystals, our DFT code's and VASP's mean charges of an element differed by 0.01 e in the median, and by about 0.3 e at most, in perchlorates, where our DFT code's match a calculation with all the electrons."}, "notes": ["Sites are numbered by element in the order of the structure's list, and are given only where an element's atoms differ by 0.05 e or more.", "A Bader charge is not an oxidation state: in a salt it's usually smaller, and in an alloy it also counts how the atoms share the space.", "Our own script averages the atoms' charges, and gives any maximum of the density on a bond between two like atoms of a non-metal or metalloid to those atoms.", "The remaining notes are on the crystal's structure and ground state.", "In a crystal of molecules, the gap in r²SCAN+rVV10 was typically 35 to 45% narrower than by G₀W₀ in our tests."], "values": {"mean_charges_e": {"C": 0.1, "H": 0.11, "N": -0.83}, "charges_of_unlike_sites_e": {"C1": -0.04, "C2": 0.02, "C3": 0.52, "C4": -0.02, "C5": -0.03, "C6": -0.02, "C7": -0.04, "C8": 0.4, "H1": 0.06, "H2": 0.03, "H3": 0.06, "H4": 0.04, "H5": 0.09, "H6": 0.53, "H7": 0.03, "H8": 0.03, "N1": -0.77, "N2": -0.89}, "mean_basin_volumes_Å3": {"C": 10.3, "H": 6.1, "N": 13.7}}, "structure": {"cell": {"a": 5.156, "b": 10.479, "c": 11.849}, "sites": [["C", "4a", -0.0037, 0.0328, 0.1587], ["C", "4a", 0.0135, 0.0632, 0.2723], ["C", "4a", 0.0546, 0.2213, 0.7149], ["C", "4a", 0.1112, 0.8009, 0.7209], ["C", "4a", 0.1325, 0.8357, 0.607], ["C", "4a", 0.1618, 0.5065, 0.1404], ["C", "4a", 0.1699, 0.0819, 0.0775], ["C", "4a", 0.2126, 0.1487, 0.3009], ["H", "4a", -0.0016, 0.7985, 0.5447], ["H", "4a", 0.093, 0.4122, 0.1143], ["H", "4a", 0.1567, 0.4684, 0.3684], ["H", "4a", 0.1464, 0.0531, -0.0098], ["H", "4a", 0.2183, 0.1645, 0.7417], ["H", "4a", 0.1831, 0.1935, 0.4787], ["H", "4a", 0.1435, 0.5066, 0.6745], ["H", "4a", 0.1739, 0.5658, 0.0649], ["N", "4a", 0.0133, 0.722, 0.8929], ["N", "4a", 0.2185, 0.8019, 0.9028]], "relaxed_in": "r²SCAN+rVV10", "starting_structure": "a measured one from the Crystallography Open Database"}, "ground_state": {"method": "r²SCAN+rVV10", "program": "our DFT code", "energy_above_hull_meV_per_atom": 180, "magnetic_order": "none"}, "notes_on_the_results": {"notes": ["The remaining notes are on the crystal's structure and ground state.", "Its volume ends 9% smaller than in the measured structure from which it began. The calculation leaves out thermal and zero-point expansion."]}, "run_times": {"this_property": ["Our DFT code, r²SCAN+rVV10 single point with Bader charges (72 atoms, 72 k-points): 46 s on 16 vCPUs (AMD EPYC)."]}}